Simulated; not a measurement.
{"material": "amorphous SiO₂/largely crystalline HfO₂ with an oxide layer of Tc", "family": "dipole layers between amorphous silica and largely crystalline hafnia", "design": {"dopant": "Tc", "codopant": null, "share": 50}, "added_cations_1e14_per_cm2": {"Tc": 7.26}, "method": "Learned potentials made this structure. NEP89 quenched the two films, and PET-MAD relaxed them, and then, with every mass set to 25 u, melted the middle of the stack at 5000 K, held it at 3200 K for 4.5 ps, cooled it to 1400 K in 9 ps and then to 100 K, and relaxed it. r²SCAN at 500 eV (PAW, Γ point, dipole correction) then relaxed it for up to 12 steps, towards 0.12 eV/Å. Atoms tagged 0 stayed where the potentials put them, and those tagged 2 moved as one body. The undoped stacks' and crystalline oxides' values were calculated beforehand in the DFT code, with the same PAW files. A threshold shift is the vacuum step of a blank, which is the same stack with a layer of HfO₂, less this stack's. In trials with Tc alone, no chain of bonds joined the silica to the hafnia in 8 of 11 cells. The shift of such a cell is that of two separate faces with the oxide between them, and not of a bonded gate stack.", "check_against_measurements": "This method missed its check: for six elements, differences between mean shifts were 0.32 V off, where 0.25 was allowed and predicting no change gives 0.44. That supports a large change's direction, and not its size. The other quantities are unchecked. No measured shift was compared for Tc.", "limits": "There is no silicon channel, gate metal or fixed charge, and the layer was put at the interface by hand. The potentials have no explicit long-range electrostatics. PET-MAD's energies favour large dipoles more than r²SCAN's do, so it probably exaggerates differences between layers. The slab's free faces can set its gap. The melt's height is fixed by an assumed volume for each oxide, which the added thickness mostly repeats.", "note": "This is one small glass. Its step scatters from glass to glass by 0.6 to 1.2 V, depending on the layer, so only the mean of many is a prediction. A state's shares are as the DFT code divides it among the atoms, and another division would give other shares.", "zero_of_the_shifts": "The blank only adds HfO₂ to HfO₂, which should shift nothing, yet its vacuum step lies 0.26 ± 0.05 V from that of the stack with no layer, for an unknown cause. So the zero of these shifts is unsure by about that much, and those from the blank were mostly more negative than the measured ones.", "r2SCAN": {"vacuum_step_hafnia_less_silica_eV": -0.309, "slab_gap_eV": 2.173, "highest_filled_state_shares": {"O": 0.96, "Si": 0.0, "Hf": 0.04, "Tc": 0.0}, "lowest_empty_state_shares": {"O": 0.49, "Si": 0.0, "Hf": 0.02, "Tc": 0.48}, "threshold_shift_V": -1.336, "largest_force_left_eV_per_angstrom": 0.194, "dopants": {"Tc": {"effective_coordination_number": 3.84, "oxygen_bond_angstrom": 1.707, "share_of_its_oxygens_on_Si": 0.12, "share_of_its_oxygens_on_Hf": 0.25}}, "Si_O_Si_bridges": 46, "oxygens_on_one_Si": 4, "O_O_bonds": 0}, "structure_from_the_learned_potentials": {"cell_angstrom": [10.5, 10.5, 32.0], "elements": "O Si Si O O Si Si O O Si O O Si O O O O O Si O O O O O O O O O Si O O Si O O O Si Si O O O Si O O O Si O O Si O O Si Si Si O Si O O O O Si O O Si Si Si O Si Si O O O O O O Hf O Hf Hf O O O O Hf Hf O Hf O O O O O O Hf Hf O O Hf Hf O O Hf O O Hf Hf O O O O Hf Hf O O Hf O O Hf O O O O O Hf O O Hf O Hf O Hf O O O O Hf O O O Hf O O O O Hf O O O Tc O O O O O O O O O Tc O Tc O O O O O O O O O O Tc O O Tc O Tc O Tc O Tc", "tags": "011101000001011010001111010101010000000011110111101000111001010111011001112211222121221112221211221122122221111211211122121212111222221211221121111111111111111111111111111111111111", "positions_angstrom": [[0.079, 10.281, 7.453], [10.018, 2.544, 10.061], [7.204, 5.903, 10.367], [0.755, 3.512, 9.581], [1.404, 2.57, 7.249], [7.144, 3.252, 8.864], [5.028, 10.358, 6.817], [2.867, 2.865, 5.139], [10.083, 4.404, 7.472], [9.795, 4.608, 5.861], [2.537, 8.238, 8.221], [8.595, 3.074, 9.554], [1.362, 2.436, 5.627], [10.015, 7.965, 11.691], [6.4, 10.153, 10.568], [9.0, 10.304, 5.294], [7.023, 7.474, 9.96], [5.268, 10.115, 8.396], [1.043, 3.939, 8.049], [8.203, 4.44, 5.51], [0.936, 9.117, 9.901], [0.738, 4.629, 15.718], [2.288, 1.909, 12.139], [7.981, 1.528, 13.92], [4.459, 1.349, 6.513], [2.026, 8.151, 12.17], [0.972, 0.906, 5.237], [5.956, 5.545, 11.369], [0.024, 10.211, 5.815], [9.038, 2.785, 16.112], [4.045, 9.175, 6.284], [5.489, 0.624, 9.675], [6.815, 3.069, 7.293], [0.403, 8.743, 5.294], [2.076, 5.134, 7.654], [9.358, 0.05, 8.505], [3.682, 5.298, 7.876], [0.218, 3.483, 5.1], [10.279, 6.094, 5.411], [7.656, 1.917, 5.174], [4.419, 5.112, 10.992], [0.74, 5.769, 12.276], [8.767, 5.754, 10.907], [4.174, 3.537, 11.228], [0.621, 7.326, 6.034], [4.028, 5.42, 9.448], [5.745, 2.896, 15.367], [7.474, 8.954, 10.476], [8.634, 9.401, 9.399], [2.228, 7.192, 5.823], [10.229, 6.432, 11.172], [4.264, 2.882, 5.985], [7.805, 0.562, 6.039], [8.265, 0.832, 7.584], [0.774, 1.495, 12.5], [6.191, 2.083, 9.488], [6.9, 4.842, 9.163], [6.435, 10.212, 6.035], [4.238, 3.925, 7.242], [2.133, 6.585, 12.622], [4.31, 6.599, 7.122], [0.726, 6.556, 9.863], [3.308, 7.849, 6.832], [3.812, 2.033, 11.645], [1.107, 7.838, 8.896], [10.103, 1.043, 9.52], [7.058, 3.302, 5.722], [0.778, 8.981, 11.518], [3.427, 5.936, 11.946], [5.545, 3.432, 5.105], [0.199, 7.421, 7.619], [10.218, 2.395, 11.651], [8.337, 2.066, 22.026], [3.572, 3.874, 19.235], [4.176, 3.748, 25.374], [0.294, 3.751, 26.848], [5.271, 1.679, 19.505], [3.352, 1.946, 22.361], [5.591, 5.503, 24.891], [3.062, 5.498, 25.086], [2.736, 0.247, 26.896], [9.068, 8.98, 21.278], [6.839, 1.997, 26.474], [1.209, 5.26, 22.856], [8.313, 5.498, 25.086], [6.84, 8.996, 26.474], [4.335, 0.497, 23.295], [9.751, 0.164, 23.275], [5.003, 5.739, 17.887], [7.985, 7.246, 26.898], [5.545, 3.751, 26.846], [5.588, 2.001, 24.889], [5.902, 8.744, 22.756], [1.591, 8.996, 26.476], [4.81, 1.642, 12.878], [1.428, 8.917, 21.092], [1.59, 5.497, 26.477], [4.177, 7.248, 25.375], [6.931, 0.011, 22.584], [4.346, 3.62, 23.318], [1.59, 1.997, 26.474], [0.294, 0.251, 26.847], [3.106, 5.572, 21.937], [9.427, 3.748, 25.374], [9.426, 7.25, 25.374], [0.294, 7.252, 26.85], [0.34, 2.002, 24.89], [1.677, 0.775, 22.291], [4.472, 0.822, 17.801], [8.537, 5.541, 22.414], [5.196, 5.418, 22.727], [3.063, 8.997, 25.086], [1.661, 3.266, 22.57], [8.307, 0.255, 21.01], [7.986, 0.247, 26.897], [10.378, 5.585, 21.522], [2.991, 7.626, 21.6], [5.323, 2.317, 21.416], [2.735, 7.245, 26.899], [3.062, 2.0, 25.085], [9.664, 3.917, 23.296], [8.312, 8.998, 25.086], [1.588, 0.242, 20.247], [2.736, 3.747, 26.9], [1.554, 7.342, 23.016], [9.426, 0.249, 25.373], [8.004, 5.18, 20.39], [6.536, 2.146, 22.949], [6.918, 4.207, 22.839], [4.175, 0.249, 25.373], [5.544, 0.252, 26.847], [0.341, 5.502, 24.892], [8.312, 1.999, 25.084], [5.544, 7.251, 26.85], [0.007, 8.779, 22.66], [0.34, 9.001, 24.89], [4.368, 7.286, 23.298], [10.151, 8.914, 18.227], [6.841, 5.497, 26.476], [5.591, 9.001, 24.891], [6.482, 3.223, 18.853], [8.69, 0.713, 18.056], [7.986, 3.747, 26.899], [10.458, 1.998, 22.619], [8.054, 6.646, 13.871], [3.081, 6.768, 19.618], [4.606, 8.795, 21.318], [7.313, 8.147, 13.723], [7.851, 9.145, 14.956], [2.791, 9.597, 16.154], [5.645, 7.95, 13.838], [10.257, 10.41, 15.882], [5.406, 5.486, 20.603], [3.315, 1.307, 20.353], [7.768, 8.862, 12.076], [4.963, 8.514, 17.438], [6.684, 0.441, 19.838], [4.804, 1.658, 14.724], [3.215, 1.894, 15.206], [1.296, 6.214, 15.715], [6.804, 6.899, 22.522], [0.379, 1.888, 14.022], [9.342, 3.284, 18.923], [2.35, 6.502, 14.227], [9.379, 7.205, 23.317], [2.819, 9.426, 18.927], [8.944, 4.061, 13.706], [5.338, 0.163, 15.292], [8.031, 5.264, 17.61], [2.245, 6.473, 17.082], [9.185, 2.582, 14.453], [0.588, 10.409, 12.217], [1.031, 0.826, 18.296], [4.208, 5.457, 19.326], [10.256, 1.071, 20.704], [7.97, 4.232, 18.921], [4.1, 0.982, 10.442], [3.781, 9.696, 17.507], [10.493, 7.265, 15.724], [10.137, 10.469, 17.563]]}, "structure_after_r2SCAN": {"cell_angstrom": [10.5, 10.5, 32.0], "elements": "O Si Si O O Si Si O O Si O O Si O O O O O Si O O O O O O O O O Si O O Si O O O Si Si O O O Si O O O Si O O Si O O Si Si Si O Si O O O O Si O O Si Si Si O Si Si O O O O O O Hf O Hf Hf O O O O Hf Hf O Hf O O O O O O Hf Hf O O Hf Hf O O Hf O O Hf Hf O O O O Hf Hf O O Hf O O Hf O O O O O Hf O O Hf O Hf O Hf O O O O Hf O O O Hf O O O O Hf O O O Tc O O O O O O O O O Tc O Tc O O O O O O O O O O Tc O O Tc O Tc O Tc O Tc", "tags": "011101000001011010001111010101010000000011110111101000111001010111011001112211222121221112221211221122122221111211211122121212111222221211221121111111111111111111111111111111111111", "positions_angstrom": [[0.079, 10.281, 7.453], [10.022, 2.525, 10.085], [7.221, 5.855, 10.408], [0.745, 3.5, 9.578], [1.404, 2.57, 7.249], [7.146, 3.24, 8.87], [5.028, 10.358, 6.817], [2.867, 2.865, 5.139], [10.083, 4.404, 7.472], [9.795, 4.608, 5.861], [2.537, 8.238, 8.221], [8.589, 3.035, 9.572], [1.362, 2.436, 5.627], [9.992, 7.881, 11.664], [6.418, 10.136, 10.552], [9.0, 10.304, 5.294], [7.078, 7.454, 10.095], [5.268, 10.115, 8.396], [1.043, 3.939, 8.049], [8.203, 4.44, 5.51], [0.945, 9.065, 9.926], [0.902, 4.26, 15.65], [2.274, 1.823, 12.172], [8.046, 1.275, 14.156], [4.459, 1.349, 6.513], [1.976, 8.086, 12.236], [0.972, 0.906, 5.237], [5.946, 5.463, 11.36], [0.024, 10.211, 5.815], [9.175, 2.378, 16.408], [4.045, 9.175, 6.284], [5.488, 0.611, 9.687], [6.815, 3.069, 7.293], [0.403, 8.743, 5.294], [2.076, 5.134, 7.654], [9.358, 0.05, 8.505], [3.682, 5.298, 7.876], [0.218, 3.483, 5.1], [10.279, 6.094, 5.411], [7.656, 1.917, 5.174], [4.401, 5.064, 10.996], [0.742, 5.693, 12.262], [8.791, 5.653, 10.901], [4.12, 3.495, 11.243], [0.621, 7.326, 6.034], [4.034, 5.39, 9.446], [5.895, 2.887, 15.323], [7.524, 8.969, 10.507], [8.646, 9.381, 9.38], [2.228, 7.192, 5.823], [10.241, 6.352, 11.155], [4.264, 2.882, 5.985], [7.805, 0.562, 6.039], [8.265, 0.832, 7.584], [0.752, 1.423, 12.522], [6.178, 2.074, 9.479], [6.926, 4.837, 9.159], [6.435, 10.212, 6.035], [4.238, 3.925, 7.242], [2.122, 6.512, 12.652], [4.31, 6.599, 7.122], [0.736, 6.508, 9.844], [3.308, 7.849, 6.832], [3.8, 1.986, 11.693], [1.114, 7.808, 8.903], [10.109, 1.028, 9.529], [7.058, 3.302, 5.722], [0.752, 8.911, 11.541], [3.419, 5.915, 11.935], [5.545, 3.432, 5.105], [0.199, 7.421, 7.619], [10.226, 2.368, 11.677], [8.455, 1.81, 22.284], [3.751, 3.658, 19.534], [4.312, 3.524, 25.701], [0.43, 3.527, 27.175], [5.296, 1.629, 19.836], [3.467, 1.759, 22.728], [5.728, 5.279, 25.218], [3.198, 5.274, 25.413], [2.872, 0.023, 27.223], [9.214, 8.798, 21.578], [6.976, 1.773, 26.801], [1.325, 5.026, 23.184], [8.45, 5.274, 25.413], [6.977, 8.773, 26.801], [4.522, 0.309, 23.608], [9.88, -0.06, 23.62], [5.082, 5.604, 18.172], [8.121, 7.023, 27.225], [5.681, 3.527, 27.173], [5.725, 1.777, 25.216], [6.025, 8.518, 23.067], [1.727, 8.772, 26.802], [4.798, 1.62, 12.935], [1.56, 8.688, 21.415], [1.727, 5.273, 26.803], [4.314, 7.024, 25.702], [7.044, -0.238, 22.792], [4.419, 3.433, 23.664], [1.727, 1.773, 26.801], [0.431, 0.027, 27.174], [3.222, 5.335, 22.226], [9.564, 3.524, 25.701], [9.563, 7.026, 25.701], [0.43, 7.029, 27.177], [0.476, 1.778, 25.217], [1.82, 0.535, 22.669], [4.557, 0.756, 18.064], [8.648, 5.309, 22.755], [5.328, 5.176, 23.052], [3.199, 8.773, 25.413], [1.761, 3.036, 22.885], [8.452, 0.049, 21.152], [8.122, 0.023, 27.224], [10.488, 5.358, 21.859], [3.109, 7.376, 21.93], [5.408, 2.202, 21.76], [2.872, 7.021, 27.226], [3.198, 1.776, 25.412], [9.779, 3.682, 23.625], [8.449, 8.775, 25.413], [1.748, 0.017, 20.652], [2.873, 3.523, 27.226], [1.672, 7.107, 23.337], [9.562, 0.025, 25.7], [8.144, 4.966, 20.705], [6.664, 1.835, 23.233], [7.032, 3.967, 23.145], [4.312, 0.025, 25.7], [5.68, 0.028, 27.174], [0.478, 5.279, 25.218], [8.449, 1.775, 25.411], [5.68, 7.027, 27.176], [0.116, 8.558, 22.982], [0.477, 8.777, 25.217], [4.485, 7.045, 23.619], [10.615, 8.194, 18.21], [6.977, 5.273, 26.802], [5.727, 8.777, 25.218], [6.532, 3.172, 19.132], [8.878, -0.278, 18.965], [8.123, 3.523, 27.225], [10.558, 1.763, 22.947], [7.763, 6.566, 13.56], [3.142, 6.523, 19.892], [4.712, 8.552, 21.646], [7.218, 8.156, 13.61], [7.758, 8.887, 15.011], [2.861, 9.509, 16.524], [5.533, 8.167, 13.553], [10.004, 10.125, 16.337], [5.522, 5.368, 20.898], [3.406, 1.161, 20.702], [7.878, 9.02, 12.108], [5.157, 8.497, 17.631], [6.699, 0.411, 20.138], [4.873, 1.666, 14.788], [3.325, 1.978, 15.35], [1.271, 5.903, 15.71], [6.926, 6.668, 22.85], [0.384, 1.719, 14.076], [9.345, 2.889, 19.293], [2.331, 6.36, 14.257], [9.497, 6.989, 23.642], [3.089, 9.265, 19.304], [8.894, 3.844, 14.125], [5.386, 0.176, 15.372], [8.313, 5.007, 17.925], [2.123, 6.229, 17.118], [9.234, 2.323, 14.734], [0.532, 10.347, 12.206], [1.071, 0.286, 18.634], [4.33, 5.271, 19.623], [10.439, 0.875, 21.03], [8.105, 4.01, 19.248], [4.113, 0.947, 10.483], [3.923, 9.608, 17.825], [10.357, 6.798, 15.669], [10.25, 9.817, 17.974]]}, "run_times": ["melt and quench of 2 cells with the learned potential PET-MAD, 64 runs (180 atoms): 2,883 to 8,793 s each on 4 vCPUs (AMD EPYC, Intel Xeon).", "r²SCAN relaxation, 114 runs (180 atoms): 167 to 1,161 s each on 16 vCPUs (AMD EPYC, Intel Xeon).", "HSE06 single point, 4 runs (180 atoms): 916 to 1,909 s each on 16 vCPUs (AMD EPYC, Intel Xeon).", "r²SCAN relaxation (180 atoms): 895 s on 16 vCPUs (AMD EPYC)."]}